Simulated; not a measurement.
{"formula": "Hf2Pt9Sb", "space_group": "P4/mmm", "property": "optical response and colour of a metal", "method": {"name": "r²SCAN", "program": "dft", "known_error": "In our tests on 21 metals, its reflectance near 633 nm missed the measured one by 4 percentage points in the median, but by 19 to 28 in copper, TiN and AuAl₂, and in an earlier test by 38 in VN."}, "notes": ["The spectrum is that of independent particles, without local fields or spin–orbit coupling. The free electrons' damping isn't calculated, but taken as 0.1 eV. The transitions between bands are smeared by 0.1 eV, and their lifetimes, which would smooth peaks and dips, are left out.", "A reflectance is a flat surface's at normal incidence, and the colour is that of its mirror reflection in daylight. They and ε are means over polarisations. The film is free-standing and has that mean ε, and the sunlight is AM1.5G. The sphere is far smaller than the wavelength, and a value for a range is a mean over photon energy. The dip is the lowest clear local minimum from 390 to 750 nm, and its place is only rough.", "The lowest plasmon is taken as the first energy at which ε₁ rises through zero with an ε₂ under 2, or under 5 if that zero is sharp. The strongest peak of energy loss can lie far higher. Over 8 eV ε₁ often grazes zero, so the plasmon can be many eV wide, and another zero could have counted. Its energy hasn't been tested against measurement."], "structure": {"cell": {"a": 4.015, "c": 12.131}, "sites": [["Hf", "2g", 0, 0, 0.3353], ["Pt", "1c", 0.5, 0.5, 0], ["Pt", "2e", 0, 0.5, 0.5], ["Pt", "2h", 0.5, 0.5, 0.3354], ["Pt", "4i", 0, 0.5, 0.1735], ["Sb", "1a", 0, 0, 0]], "relaxed_in": "r²SCAN", "starting_structure": "a calculated one from the Alexandria database"}, "values": {"unscreened_plasma_energy_of_free_electrons_eV": 2.2, "least_unscreened_plasma_energy_over_polarisations_eV": 1.39, "polarisation_of_plasmon_and_onset": "across c", "lowest_plasmon_eV": 13.54, "interband_onset_eV": null, "reflectance_percent": {"450 nm": 58, "550 nm": 56, "633 nm": 56, "650 nm": 56}, "permittivity_at_633_nm": {"ε1": 17, "ε2": 31}, "dip_in_reflectance": {"wavelength_nm": 740, "reflectance_percent": 51}, "interband_ε2": {"0.5 eV": 17, "0.75 eV": 19, "1 eV": 20, "1.25 eV": 31, "1.5 eV": 29, "2 eV": 30, "3 eV": 26, "5 eV": 9.9}, "colour_CIELAB": {"L*": 80, "a*": -1, "b*": -1, "C*": 2}, "sunlight_absorbed_by_an_opaque_piece_percent": 45, "daylight_through_a_10_nm_film_percent": 13, "width_of_hyperbolic_range_eV": 0.0, "absorption_of_a_small_sphere_in_water_um2_per_um3": {"400 to 700 nm": 7.5, "700 to 1350 nm": 2.6}, "mean_interband_ε2_from_800_to_2500_nm": 23}, "ground_state": {"method": "r²SCAN", "program": "dft", "energy_above_hull_meV_per_atom": 45, "magnetic_order": "none"}, "notes_on_the_results": {"notes": ["The free electrons' plasma energy is 2.20 eV (2.5 across c and 1.4 along c). The plasmon is given for light polarised across c, where the crystal conducts best. That polarisation's ε₁ first rises through zero at 0.39 eV, but with an ε₂ of 24 that is too damped to count as a plasmon. The lowest zero that is sharp, or has little loss, is the plasmon at 13.54 eV.", "Up to 8 eV, the mean ε₂ of the transitions between bands has local peaks of 31 at 1.4 eV and 33 at 2.4 eV. For light polarised across c, the ε₂ of the transitions between bands is already over 1 at 0.3 eV, the lowest energy that is looked at, so no onset is given. A clear window, in which it stays under 1 just above the plasmon, is looked for only where the plasmon lies under 5 eV.", "At 633 nm, depending on the polarisation, it reflects 54% across c and 61% along c, a contrast of 7 points.", "The absorption of a small sphere of it in water has no strong, clear peak between 0.5 and 5 eV, but rises to 53 μm² per μm³ by 5 eV. The sphere's plasmon needs ε₁ near −3.5 and a small ε₂.", "From 4.19 eV to 4.45 eV, ε₁ is negative for one polarisation and positive for another, and that is the widest of several such stretches. But to count as hyperbolic it has to be larger in size than ε₂ in both, and no such range is 0.05 eV wide. Within that stretch it comes nearest at 4.32 eV, where ε is −1.6 + 16i across c and 1.0 + 15i along c."]}, "run_times": {"this_property": ["r²SCAN single point with independent-particle optics (12 atoms, 324 k-points, 162-point k-mesh for the optics, 230 bands, k·p interpolation between the k-points): 5.5 min on 4 vCPUs (Intel Xeon)."]}}